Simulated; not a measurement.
{"formula": "Sr2Cu2NpS5", "space_group": "C2/m", "property": "refractive index and optical absorption", "method": {"name": "r²SCAN by independent particles, moved to HSE06's gap, without excitons, local fields, phonons or spin–orbit coupling", "program": "dft", "known_error": "We have no test on magnets, and in our tests on 54 other crystals with direct gaps over 1.2 eV, it missed the refractive index measured below the gap by 3% on average."}, "notes": ["In a magnet one shift for all transitions is crude, and those within an ion's own shell, which colour many such crystals, are missing. With Np, spin–orbit coupling could lower the edge by anything from almost nothing to about 1.2 eV, and no value from this spectrum is corrected for that. If p, d or f levels of Np form a band edge, spin–orbit coupling mixes them, which can brighten a weak or forbidden transition, though not one that parity forbids. r²SCAN misplaces the f levels of Np, so the transitions from or to them are unreliable.", "Spin–orbit coupling, which is left out, splits a partly filled f shell, and may change the gap and this spectrum markedly.", "The onsets share the error of HSE06's gap. We have no test on such magnets, and in our tests on four magnetic dioxides of actinides HSE06 missed the measured gap by 0.3 eV on average.", "The remaining notes are on the crystal's structure and ground state.", "A partly filled 5f shell has several states in r²SCAN, and a calculation can end in one that is up to 0.1 eV per atom above the lowest, with another gap and another ranking of the magnetic orders.", "The ground state's moments on neptunium are the spins alone, without the orbital moments that spin–orbit coupling brings. The real moments on neptunium, and their order, may be quite different, or they may vanish.", "r²SCAN puts the filled 5f levels of neptunium too high and the empty ones too low, so the real gap may be much wider than r²SCAN's.", "r²SCAN can choose the wrong magnetic order, or give one to a crystal that really has none."], "caution": "The crystal's structure or ground state is in some doubt; see the notes after the results.", "values": {"refractive_index_at_long_wavelengths": 2.57, "electronic_permittivity": 6.59, "refractive_index_at_589_nm": 3.18, "refractive_index_at_589_nm_by_polarisation": {"nearly perpendicular to the bc plane": 2.71, "along b": 3.17, "at 5° from c": 3.62}, "birefringence_at_long_wavelengths": 0.243, "birefringence_at_589_nm": 0.91, "abbe_number": null, "onset_of_direct_absorption_at_1_per_μm_eV": 1.97, "onset_above_band_gap_eV": 0.33, "onset_of_direct_absorption_at_10_per_μm_eV": 2.14, "direct_absorption_at_589_nm_per_μm": 7.0, "efficiency_of_an_ideal_solar_cell_0.5_μm_thick_by_direct_absorption_percent": 19.1}, "structure": {"cell": {"a": 13.056, "b": 3.983, "c": 9.298, "beta": 116.16}, "sites": [["Sr", "4i", 0.172, 0, 0.6991], ["Cu", "4i", 0.4406, 0, 0.6993], ["Np", "2a", 0, 0, 0], ["S", "2d", 0, 0.5, 0.5], ["S", "4i", 0.1549, 0, 0.3072], ["S", "4i", 0.3848, 0, 0.0707]], "relaxed_in": "r²SCAN", "starting_structure": "a calculated one, made by putting other elements into a structure from the Materials Project or the Crystallography Open Database and relaxing it with the learned potential PET-OMat"}, "ground_state": {"method": "r²SCAN", "program": "dft", "energy_above_hull_meV_per_atom": 0, "magnetic_order": "antiferromagnetic", "kind_of_order_is_decided_in_this_method": false}, "notes_on_the_results": {"notes": ["Every transition is moved up by 0.91 eV, which makes the least direct gap 1.85 eV, as in HSE06. The band gap in HSE06 is 1.64 eV, and without phonons nothing is absorbed between the two.", "The transition across r²SCAN's least direct gap is forbidden or nearly so: its Kane energy 2|p|²/m is under 0.01 eV. The first transition at that point whose mean Kane energy is 1 eV or more lies 2.09 eV higher.", "The polarisations' onsets lie close together: their spread, from where one reaches 1 per μm to where all do, is 0.05 eV.", "Up to 9 eV, the mean ε₂, smoothed by 0.1 eV, has peaks of 3.6 at 2.6 eV and 6.4 at 5.9 eV.", "Light of 589 nm lies above the direct gap, so the index there is the real part of a complex one, which we haven't tested and which can change fast with the wavelength. The mean index doesn't rise from 656 nm to 486, where it is 2.93 and 2.84, so it has no Abbe number.", "Sunlight (AM1.5G) offers 24.4 mA/cm² above the band gap of 1.64 eV, of which a film 500 nm thick on a mirror, with no reflection at its front, absorbs 15.6 by direct transitions. With only the radiative loss of a perfect absorber with that gap, a film's efficiency would be 19.1%.", "The remaining notes are on the crystal's structure and ground state.", "The magnetic order is undecided, since the lowest states are too close to rank with confidence.", "The gap depends on the order: in r²SCAN and on the same k-points, another state, with a net moment of 3.0 μB per formula unit, has a gap that is 0.08 eV narrower."]}, "run_times": {"this_property": ["HSE06 single point with band energies (20 atoms, 24 k-points, bands at 6 k-points, spin-polarised): 12 min on 16 vCPUs (AMD EPYC).", "HSE06 single point with band energies (20 atoms, 24 k-points, bands at 6 k-points, spin-polarised): 12 min on 32 vCPUs (Intel Xeon).", "PBEsol+U single point, 2 runs (20 atoms, 10 k-points, spin-polarised): 35 to 88 s each on 4 vCPUs (Intel Xeon).", "PBEsol+U single point (20 atoms, 10 k-points, spin-polarised): 62 s on 16 vCPUs (Intel Xeon).", "PBEsol+U search for the lowest filling of the orbitals (20 atoms, 10 k-points, spin-polarised, light settings): 5.0 min on 4 vCPUs (Intel Xeon).", "r²SCAN single point with independent-particle optics, 2 runs (20 atoms, 120 k-points, spin-polarised): 1.7 min (1 k-point for the optics, 73 empty bands) and 12 min (126 empty bands, k·p interpolation between the k-points) on 16 vCPUs.", "Together these used 14 vCPU-hours."]}}